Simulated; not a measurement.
{"material": "NbCrN on AlSb(110)", "family": "metallic compounds on III–V and II–VI semiconductors", "design": {"semiconductor": "AlSb", "face": "(110)", "contact": "NbCrN"}, "name": "NbCrN on AlSb(110)", "semiconductor": "AlSb", "semiconductor_face": "(110)", "contact": "NbCrN", "contact_structure": "relaxed from COD 1528599", "contact_space_group": "P4/nmm", "spin": "none, so any magnetic order is left out", "terminating_element": null, "segregated_element": null, "method": "Periodic cells of alternating semiconductor and contact, each with two interfaces and its own orientation of the contact, which takes the strain. The learned potential PET-MAD chose each cell's endings and arrangement. Our DFT code then relaxed all but the semiconductor's middle in r²SCAN (PAW, 480 eV). A barrier joins r²SCAN's Fermi level to the bulk's HSE06 band edges through the electrostatic potential in that middle, with spin–orbit coupling in the valence edge. It and the interface energy are means of the cell's two interfaces. The interface energy is against the bulk semiconductor and the strained contact, whose strain energy is the learned potential's, at the chemical potentials given, which are in the middle of any range that is left free, and against the pure element for any added atoms. That with no reservoir has each cell at the potentials that favour it least, of those that the two crystals allow. A relaxation has settled once its forces are under 0.12 eV/Å and the next step promises under 0.03 eV, or once they are under 0.35 eV/Å and two steps have gained under 0.03 eV.", "check_against_measurements": {"summary": "This method failed its comparison with measurements on such contacts. Against 47 published barriers of cleanly laid contacts on III–V crystals, nearly all pure metals and two on an antimony-covered face, it was 0.30 eV off (root mean square), and 0.19 eV too low on average. The difference between two contacts on one crystal was 0.22 eV off, which is worse than the 0.17 eV of predicting none, though the difference between two semiconductors under one metal did beat that. These compounds, the ordered alloys and interface energies are unchecked. So these values are this method's, and aren't known to be a real contact's.", "properties": {}}, "notes": ["with one cell, the barrier is that of the arrangement found, and another search could give a different one", "every interface is clean and at 0 K; the search lets the outer 3 to 4 Å of each crystal mix, which for a reactive metal can take up most or all of the contact, as that may be only 11 Å thick", "the search is short and can miss the lowest arrangement, and the barriers have no image lowering or band bending", "the k-mesh is shifted to leave out the zone's centre, so states at a band's very edge aren't sampled; a negative barrier means that the Fermi level lies in the band, and its size is rough", "VASP supplied the band edges' small steps from the k-mesh to the true extrema, and the spin–orbit shift"], "electron_barrier_eV": 0.59, "hole_barrier_eV": 0.98, "hse06_band_gap_eV": 1.57, "interface_energy_J_per_m2": 0.53, "interface_energy_with_no_reservoir_J_per_m2": 2.46, "values_are": "means over the cells", "cells_without_a_result": 0, "barrier_standard_error_eV": 0.14, "barrier_standard_error_is": "from the 0.14 eV by which such a contact's cells usually scatter", "chemical_potentials_against_the_elements_eV": {"Al": -0.27, "Sb": -0.27, "Nb": -0.89, "Cr": -0.89, "N": -0.89}, "cells": [{"contact_face": "(001)", "contact_strains_percent": [2.7, -3.2], "area_angstrom2": 54.0, "formula": "Al26Cr24N36Nb37Sb24", "electron_barrier_eV": 0.59, "hole_barrier_eV": 0.98, "interface_energy_J_per_m2": 0.53, "rough_electron_barriers_at_the_semiconductors_upper_and_lower_faces_from_the_field_in_its_middle_eV": [0.67, 0.51], "depth_of_the_deepest_atom_whose_bonding_differs_from_the_bulks_angstrom": 4.4, "k_mesh": [4, 4, 1], "largest_force_eV_per_angstrom": 0.084, "relaxation_settled": true, "thickest_mixed_layer_angstrom": 0.1, "contact_atoms": 97, "contact_atoms_over_3.6_angstrom_from_the_semiconductors": 74, "structure_from_the_learned_potential": {"lattice_angstrom": [[0.0, 6.18, 0.0], [-8.74, 0.0, 0.0], [-3.649, -1.628, 46.644]], "species": ["Nb", "Nb", "Nb", "Nb", "Nb", "Nb", "N", "N", "N", "N", "N", "N", "N", "N", "N", "N", "N", "N", "Nb", "Nb", "Nb", "Nb", "Nb", "Nb", "Al", "Nb", "Al", "Al", "Sb", "Sb", "Sb", "Sb", "Al", "Al", "Al", "Al", "Sb", "Sb", "Al", "Al", "Sb", "Sb", "Al", "Al", "Sb", "Sb", "Al", "Al", "Sb", "Sb", "Al", "Al", "Sb", "Sb", "Al", "Al", "Sb", "Sb", "Sb", "Al", "Al", "Sb", "Al", "Sb", "Sb", "Al", "Sb", "Al", "Al", "Sb", "Sb", "Sb", "Al", "Al", "Al", "Nb", "Nb", "Nb", "Nb", "Nb", "Nb", "N", "N", "N", "N", "N", "N", "N", "N", "N", "N", "N", "N", "Nb", "Nb", "Nb", "Nb", "Nb", "Nb", "Cr", "Cr", "Cr", "Cr", "Cr", "Cr", "Cr", "Cr", "Cr", "Cr", "Cr", "Cr", "Nb", "Nb", "Nb", "Nb", "Nb", "Nb", "N", "N", "N", "N", "N", "N", "N", "N", "N", "N", "N", "N", "Nb", "Nb", "Nb", "Nb", "Nb", "Nb", "Cr", "Cr", "Cr", "Cr", "Cr", "Cr", "Cr", "Cr", "Cr", "Cr", "Cr", "Cr"], "cartesian_positions_angstrom": [[-2.174, 3.14, -15.053], [-2.176, 0.077, -15.041], [-5.113, 3.175, -15.042], [-7.99, 3.168, -15.038], [-5.112, 0.047, -15.032], [-7.989, 0.054, -15.026], [-6.552, 4.699, -14.883], [-6.548, 1.61, -14.79], [-3.62, 4.694, -14.774], [-0.735, 4.696, -14.772], [-3.645, 1.612, -14.759], [-0.713, 1.61, -14.744], [-5.156, 3.227, -12.811], [-7.958, 3.22, -12.806], [-5.154, 6.183, -12.802], [-7.946, 6.197, -12.787], [-2.177, 0.082, -12.718], [-2.17, 3.131, -12.68], [-3.705, 1.613, -12.479], [-3.674, 4.685, -12.451], [-0.702, 4.699, -12.444], [-0.641, 1.612, -12.4], [-6.526, 1.614, -12.398], [-6.563, 4.687, -11.99], [-2.231, 0.128, -10.62], [-2.192, 3.04, -10.46], [-7.787, 2.233, -10.071], [-4.94, 1.981, -10.03], [-8.555, 4.726, -9.73], [-4.591, 4.672, -9.729], [-2.169, 1.68, -7.773], [-6.543, 1.568, -7.651], [-4.3, 0.051, -7.584], [-0.033, 0.068, -7.56], [-2.185, 3.09, -5.463], [-6.555, 3.09, -5.463], [-4.37, 4.635, -5.463], [0.0, 4.635, -5.463], [0.0, 0.0, -3.278], [-4.37, 0.0, -3.278], [-2.185, 1.545, -3.278], [-6.555, 1.545, -3.278], [-6.555, 3.09, -1.092], [-2.185, 3.09, -1.092], [0.0, 4.635, -1.092], [-4.37, 4.635, -1.092], [-4.37, 0.0, 1.092], [0.0, 0.0, 1.092], [-6.555, 1.545, 1.092], [-2.185, 1.545, 1.092], [-2.185, 3.09, 3.278], [-6.555, 3.09, 3.278], [-4.37, 4.635, 3.278], [0.0, 4.635, 3.278], [0.0, 0.0, 5.463], [-4.37, 0.0, 5.463], [-2.185, 1.545, 5.463], [-6.555, 1.545, 5.463], [-4.371, 4.619, 7.639], [-2.177, 3.094, 7.63], [-6.568, 3.092, 7.632], [-0.0, 4.641, 7.673], [-4.375, 0.013, 9.78], [-2.179, 1.522, 9.809], [-6.567, 1.524, 9.813], [-0.003, 6.182, 9.861], [-4.372, 4.657, 11.934], [-2.235, 3.081, 11.953], [-6.516, 3.086, 11.957], [-0.006, 4.618, 12.065], [-6.382, 1.736, 14.254], [-2.352, 1.742, 14.256], [-4.37, 5.746, 14.369], [-7.422, 5.421, 14.464], [-1.331, 5.421, 14.47], [-8.74, 1.479, 16.299], [-5.809, 4.55, 16.572], [-2.929, 4.548, 16.582], [-8.739, 4.62, 16.825], [-2.865, 1.525, 17.045], [-5.877, 1.527, 17.048], [-4.368, 3.08, 17.097], [-4.368, 6.121, 17.112], [-7.297, 6.184, 17.133], [-1.437, 6.186, 17.134], [-7.329, 3.041, 17.146], [-1.407, 3.038, 17.148], [-2.889, 4.614, 19.089], [-5.85, 4.614, 19.091], [-8.74, 4.622, 19.141], [-8.739, 1.518, 19.203], [-5.808, 1.525, 19.189], [-2.931, 1.526, 19.188], [-7.305, 3.068, 19.396], [-1.433, 3.067, 19.396], [-4.37, 3.124, 19.396], [-7.296, 6.163, 19.409], [-1.442, 6.164, 19.408], [-4.369, 6.109, 19.402], [-5.824, 1.531, 21.175], [-2.912, 1.531, 21.174], [-8.738, 1.53, 21.211], [-5.828, 4.62, 21.167], [-2.909, 4.62, 21.166], [-8.738, 4.621, 21.186], [-4.368, 3.072, 22.432], [-1.458, 3.074, 22.439], [-7.279, 3.074, 22.44], [-4.368, 6.165, 22.433], [-1.458, 6.164, 22.44], [-7.279, 6.164, 22.441], [-5.824, 1.526, 24.19], [-2.916, 1.526, 24.189], [-8.739, 1.526, 24.193], [-5.826, 4.617, 24.185], [-2.914, 4.617, 24.184], [-8.739, 4.617, 24.191], [-4.37, 3.072, 24.478], [-1.456, 3.07, 24.482], [-7.282, 3.07, 24.483], [-4.37, 6.159, 24.479], [-1.456, 6.16, 24.483], [-7.282, 6.16, 24.484], [-5.826, 1.527, 26.527], [-2.915, 1.528, 26.522], [-8.74, 1.528, 26.523], [-5.827, 4.619, 26.529], [-2.915, 4.618, 26.523], [-8.74, 4.618, 26.524], [-4.373, 3.074, 26.822], [-1.458, 3.074, 26.814], [-7.281, 3.074, 26.822], [-4.372, 6.163, 26.825], [-1.458, 6.164, 26.818], [-7.282, 6.164, 26.825], [-5.826, 1.532, 28.573], [-2.917, 1.53, 28.566], [-8.736, 1.529, 28.567], [-5.826, 4.623, 28.578], [-2.917, 4.625, 28.569], [-8.736, 4.624, 28.569], [-4.371, 3.076, 29.836], [-1.457, 3.076, 29.779], [-7.281, 3.076, 29.836], [-4.368, 6.165, 29.849], [-1.457, 6.166, 29.819], [-7.284, 6.166, 29.846]]}, "structure_relaxed_in_r2scan": {"lattice_angstrom": [[0.0, 6.18, 0.0], [-8.74, 0.0, 0.0], [-3.649, -1.626, 46.607]], "species": ["Nb", "Nb", "Nb", "Nb", "Nb", "Nb", "N", "N", "N", "N", "N", "N", "N", "N", "N", "N", "N", "N", "Nb", "Nb", "Nb", "Nb", "Nb", "Nb", "Al", "Nb", "Al", "Al", "Sb", "Sb", "Sb", "Sb", "Al", "Al", "Al", "Al", "Sb", "Sb", "Al", "Al", "Sb", "Sb", "Al", "Al", "Sb", "Sb", "Al", "Al", "Sb", "Sb", "Al", "Al", "Sb", "Sb", "Al", "Al", "Sb", "Sb", "Sb", "Al", "Al", "Sb", "Al", "Sb", "Sb", "Al", "Sb", "Al", "Al", "Sb", "Sb", "Sb", "Al", "Al", "Al", "Nb", "Nb", "Nb", "Nb", "Nb", "Nb", "N", "N", "N", "N", "N", "N", "N", "N", "N", "N", "N", "N", "Nb", "Nb", "Nb", "Nb", "Nb", "Nb", "Cr", "Cr", "Cr", "Cr", "Cr", "Cr", "Cr", "Cr", "Cr", "Cr", "Cr", "Cr", "Nb", "Nb", "Nb", "Nb", "Nb", "Nb", "N", "N", "N", "N", "N", "N", "N", "N", "N", "N", "N", "N", "Nb", "Nb", "Nb", "Nb", "Nb", "Nb", "Cr", "Cr", "Cr", "Cr", "Cr", "Cr", "Cr", "Cr", "Cr", "Cr", "Cr", "Cr"], "cartesian_positions_angstrom": [[-2.179, 3.131, -15.06], [-2.179, 0.052, -15.062], [-5.108, 3.137, -15.058], [-7.992, 3.137, -15.058], [-5.112, 0.025, -15.061], [-7.988, 0.026, -15.061], [-6.55, 4.668, -14.888], [-6.55, 1.581, -14.829], [-3.632, 4.676, -14.768], [-0.727, 4.676, -14.768], [-3.641, 1.588, -14.75], [-0.718, 1.588, -14.749], [-5.153, 3.181, -12.786], [-7.949, 3.18, -12.785], [-5.17, 6.165, -12.813], [-7.93, 6.166, -12.813], [-2.179, 0.049, -12.802], [-2.179, 3.121, -12.761], [-3.69, 1.565, -12.435], [-3.673, 4.672, -12.431], [-0.686, 4.673, -12.432], [-0.668, 1.565, -12.427], [-6.548, 1.57, -12.346], [-6.55, 4.707, -11.993], [-2.183, 0.105, -10.618], [-2.181, 3.046, -10.506], [-7.951, 2.046, -10.071], [-5.131, 2.035, -10.07], [-8.49, 4.647, -9.73], [-4.618, 4.644, -9.731], [-2.182, 1.682, -7.813], [-6.553, 1.551, -7.629], [-4.313, 0.036, -7.598], [-0.052, 0.037, -7.595], [-2.185, 3.09, -5.463], [-6.555, 3.09, -5.463], [-4.37, 4.635, -5.463], [0.0, 4.635, -5.463], [0.0, 0.0, -3.278], [-4.37, 0.0, -3.278], [-2.185, 1.545, -3.278], [-6.555, 1.545, -3.278], [-6.555, 3.09, -1.092], [-2.185, 3.09, -1.092], [0.0, 4.635, -1.092], [-4.37, 4.635, -1.092], [-4.37, 0.0, 1.092], [0.0, 0.0, 1.092], [-6.555, 1.545, 1.092], [-2.185, 1.545, 1.092], [-2.185, 3.09, 3.278], [-6.555, 3.09, 3.278], [-4.37, 4.635, 3.278], [0.0, 4.635, 3.278], [0.0, 0.0, 5.463], [-4.37, 0.0, 5.463], [-2.185, 1.545, 5.463], [-6.555, 1.545, 5.463], [-4.371, 4.641, 7.645], [-2.184, 3.101, 7.644], [-6.557, 3.102, 7.644], [-0.001, 4.651, 7.669], [-4.371, -0.006, 9.84], [-2.198, 1.551, 9.82], [-6.544, 1.552, 9.819], [-0.001, 6.226, 9.851], [-4.372, 4.718, 12.062], [-2.225, 3.118, 11.982], [-6.518, 3.118, 11.982], [-0.002, 4.665, 12.048], [-6.598, 1.676, 14.215], [-2.148, 1.676, 14.214], [-4.371, 5.775, 14.623], [-7.349, 5.277, 14.461], [-1.394, 5.278, 14.462], [-8.742, 1.518, 16.347], [-5.82, 4.545, 16.667], [-2.924, 4.545, 16.667], [-8.742, 4.585, 16.763], [-2.849, 1.523, 16.972], [-5.895, 1.522, 16.972], [-4.372, 3.034, 17.032], [-4.372, 6.139, 17.069], [-7.334, 6.175, 17.123], [-1.41, 6.175, 17.122], [-7.354, 3.012, 17.145], [-1.39, 3.012, 17.145], [-2.898, 4.588, 19.079], [-5.846, 4.588, 19.079], [-8.742, 4.588, 19.174], [-8.742, 1.491, 19.207], [-5.811, 1.493, 19.161], [-2.934, 1.493, 19.162], [-7.305, 3.041, 19.4], [-1.439, 3.041, 19.4], [-4.372, 3.083, 19.381], [-7.302, 6.126, 19.404], [-1.442, 6.126, 19.403], [-4.372, 6.095, 19.393], [-5.824, 1.499, 21.148], [-2.92, 1.5, 21.148], [-8.742, 1.502, 21.193], [-5.826, 4.59, 21.142], [-2.918, 4.59, 21.141], [-8.742, 4.592, 21.186], [-4.372, 3.045, 22.413], [-1.46, 3.048, 22.427], [-7.284, 3.048, 22.429], [-4.372, 6.136, 22.416], [-1.46, 6.135, 22.428], [-7.284, 6.135, 22.43], [-5.832, 1.503, 24.154], [-2.913, 1.502, 24.152], [-8.741, 1.502, 24.163], [-5.827, 4.593, 24.153], [-2.918, 4.594, 24.15], [-8.741, 4.593, 24.163], [-4.372, 3.046, 24.452], [-1.461, 3.049, 24.458], [-7.284, 3.049, 24.464], [-4.373, 6.14, 24.455], [-1.46, 6.137, 24.461], [-7.284, 6.137, 24.465], [-5.828, 1.504, 26.486], [-2.918, 1.502, 26.481], [-8.741, 1.502, 26.486], [-5.828, 4.592, 26.485], [-2.919, 4.594, 26.479], [-8.74, 4.595, 26.484], [-4.372, 3.048, 26.789], [-1.46, 3.049, 26.781], [-7.286, 3.048, 26.792], [-4.374, 6.138, 26.791], [-1.46, 6.138, 26.787], [-7.283, 6.138, 26.793], [-5.829, 1.502, 28.528], [-2.918, 1.503, 28.518], [-8.74, 1.504, 28.521], [-5.829, 4.597, 28.526], [-2.918, 4.593, 28.517], [-8.74, 4.594, 28.519], [-4.374, 3.046, 29.796], [-1.459, 3.046, 29.737], [-7.284, 3.047, 29.797], [-4.372, 6.14, 29.804], [-1.459, 6.139, 29.767], [-7.286, 6.14, 29.804]]}}], "notes_on_the_results": {"notes": ["the search could add or remove atoms at the chemical potentials given, as if from a reservoir, and the interface energy includes what that gained; had the two crystals been their only source, with pure elements left over, the same cells would give 2.46 J/m², or less if those elements reacted in turn"]}, "run_times": ["structure search with the learned potential PET-MAD (147 atoms): 1,053 s on 16 vCPUs (AMD EPYC).", "r²SCAN relaxation in our DFT code (147 atoms): 297 s on 16 vCPUs (AMD EPYC).", "r²SCAN single point in our DFT code (147 atoms): 578 s on 16 vCPUs (AMD EPYC)."]}